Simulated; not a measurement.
{"formula": "CuSnF5", "space_group": "C2/c", "property": "effective masses", "method": {"name": "r²SCAN without spin–orbit coupling or phonons, as the bare bands' conductivity masses, averaged over each edge's carriers at 300 K", "program": "The DFT code and BoltzTraP2 26.3.1", "known_error": "Our tests don't cover masses that fail their checks, or that are from a gap under 0.1 eV."}, "notes": ["Carrier masses, by BoltzTraP2 on the DFT code's bands in r²SCAN without spin–orbit coupling, whose gap is 0.10 eV. They are averaged over the carriers in all of a band edge's valleys at 300 K, with one relaxation time. Below, k is in the reciprocal axes of the conventional cell. The figures in these notes are only a guide, and aren't given as values.", "The remaining notes are on the crystal's structure and ground state.", "r²SCAN puts Cu's and Ag's filled d levels too high, so such a compound's gap is typically 1 to 2 eV too narrow, and can close."], "caution": "Some of these results are doubtful; see the notes after them.", "values": {"electron_mass_mₑ": null, "hole_mass_mₑ": null}, "structure": {"cell": {"a": 8.682, "b": 6.69, "c": 8.032, "beta": 117.47}, "sites": [["Cu", "4e", 0, 0.503, 0.25], ["Sn", "4a", 0, 0, 0], ["F", "4e", 0, 0.9272, 0.25], ["F", "8f", 0.0408, 0.2813, 0.4671], ["F", "8f", 0.2479, 0.4447, 0.8627]], "relaxed_in": "r²SCAN", "starting_structure": "a calculated one from the Alexandria database"}, "ground_state": {"method": "r²SCAN", "program": "dft", "energy_above_hull_meV_per_atom": 95, "magnetic_order": "none"}, "notes_on_the_results": {"notes": ["Electrons, whose edge lies at Γ: 0.79 mₑ at 2° from the normal to the bc plane, 1.83 at 2° from c and 2.16 along b, with a harmonic mean of 1.32. Their density-of-states mass, with all bands and valleys, is 2.52 mₑ. At the edge's own wavevector, the next band lies 2.55 eV higher. Among the states within 0.1 eV of the edge, that vertical distance falls to about 1.77 eV.", "Holes, whose edge lies at a point near k = (0.26, 0, 0.37): 7.96 mₑ at 3° from c, 16.4 at 3° from the normal to the bc plane and 17.2 along b, with a harmonic mean of 12.3. Their density-of-states mass, with all bands and valleys, is 18.3 mₑ. At the edge's own wavevector, the next band lies 0.19 eV lower. Among the states within 0.1 eV of the edge, that vertical distance falls to zero.", "With a gap under 0.1 eV the masses are unsure, since a slight error in the levels could close it, or change a light mass greatly."]}, "run_times": {"this_property": ["r²SCAN single point with band energies, 6 runs (14 atoms, 245 k-points): from 8 s (bands at 2 k-points) to 23 s (bands at 320 k-points) on 16 vCPUs (AMD EPYC), summing to 88 s.", "BoltzTraP2, band interpolation and Boltzmann transport (14 atoms, 5 bands, 595 irreducible k-points): 8 s on 4 vCPUs (AMD EPYC).", "Together these used 24 vCPU-minutes."]}}